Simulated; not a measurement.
{"series": "Capture at the levels of Sn_Ga–v_Ga in wurtzite GaN", "what_changes": "the charge", "about": "These values are gathered from the members' own records, and the series may have further members that aren't given here. A pair of members is compared in the methods that have both. The methods disagree on it if two put it in opposite orders, each by more than any stated margin, and it's otherwise too close to tell if one is within that margin. Signs are counted likewise. A percentage is null where the mean size is within the margin. Agreement between methods doesn't show that they're right.", "quantities": [{"quantity": "the level above the valence band, in eV", "methods_and_checks": ["DFT, in supercells of 120 to 224 sites, with the screened hybrid HSE06, r²SCAN with 1/ε∞ of exact exchange (DD-r²SCAN), the middle-range hybrid HISS and plain r²SCAN. Each has its own band edges and its own curves, along the line between the two charges' minima. A small v is a vacancy. HSE06's levels passed their lab check, missing 55 measured ones, mostly in Si, Ge and GaN, by 0.13 eV on average (10% of the gap), while HISS's and r²SCAN's failed it. HSE06's differences within a host missed by 0.14 eV, nearly their own mean size, its only three in oxides were about 0.4 eV too shallow, and no gate oxide or silicon nitride was checked."], "members": [{"member": "(+1/0)", "note": "Its own record has further notes.", "HSE06": 0.89, "DD-r²SCAN": 1.18, "HISS": 1.34, "r²SCAN": 0.38}, {"member": "(0/-1)", "note": "Its own record has further notes.", "HSE06": 1.53, "DD-r²SCAN": 1.83, "HISS": 1.98, "r²SCAN": 1.02}, {"member": "(-1/-2)", "note": "Its own record has further notes.", "HSE06": 1.91, "DD-r²SCAN": 2.21, "HISS": 2.36, "r²SCAN": 1.43}], "agreement": {"margin": 0.03, "all methods": {"on_each_member's_sign": {"agree": 3, "disagree": 0}, "on_each_pair's_order": {"agree": 3, "disagree": 0}}, "DD-r²SCAN against HSE06": {"on_each_member's_sign": {"agree": 3, "disagree": 0}, "on_each_pair's_order": {"agree": 3, "disagree": 0}, "mean_difference": 0.297, "mean_absolute_difference_as_percent_of_the_mean_size": 20.6}, "HISS against HSE06": {"on_each_member's_sign": {"agree": 3, "disagree": 0}, "on_each_pair's_order": {"agree": 3, "disagree": 0}, "mean_difference": 0.45, "mean_absolute_difference_as_percent_of_the_mean_size": 31.2, "mean_absolute_difference_in_changes_between_members_as_percent_of_their_mean_size": 0.0}, "r²SCAN against HSE06": {"on_each_member's_sign": {"agree": 3, "disagree": 0}, "on_each_pair's_order": {"agree": 3, "disagree": 0}, "mean_difference": -0.5, "mean_absolute_difference_as_percent_of_the_mean_size": 34.6, "mean_absolute_difference_in_changes_between_members_as_percent_of_their_mean_size": 2.9}}}, {"quantity": "the mean of the two charges' relaxation energies, in eV", "methods_and_checks": ["DFT, in supercells of 120 to 224 sites, with the screened hybrid HSE06, r²SCAN with 1/ε∞ of exact exchange (DD-r²SCAN), the middle-range hybrid HISS and plain r²SCAN. Each has its own band edges and its own curves, along the line between the two charges' minima. A small v is a vacancy. These missed their lab check: 20 in HSE06, mostly in GaN, were too large by 0.17 eV on average (53% of their mean), as an offset and not a factor, though changes within a host were good to 28%."], "members": [{"member": "(+1/0)", "note": "Its own record has further notes.", "HSE06": 0.58, "DD-r²SCAN": 0.64, "HISS": 0.74}, {"member": "(0/-1)", "note": "Its own record has further notes.", "DD-r²SCAN": 0.64, "HISS": 0.72, "r²SCAN": 0.39}, {"member": "(-1/-2)", "note": "Its own record has further notes.", "DD-r²SCAN": 0.65, "HISS": 0.72, "r²SCAN": 0.45}]}, {"quantity": "the classical barrier to capturing an electron, in eV, where the level is in the gap and the curves give one under 2.5", "methods_and_checks": ["DFT, in supercells of 120 to 224 sites, with the screened hybrid HSE06, r²SCAN with 1/ε∞ of exact exchange (DD-r²SCAN), the middle-range hybrid HISS and plain r²SCAN. Each has its own band edges and its own curves, along the line between the two charges' minima. A small v is a vacancy. These missed their lab check: half of 16 in HSE06 were 0.12 to 2.3 eV where the measured activation energy is under 0.09, so a high one doesn't show that the real capture is slow."], "members": [{"member": "(+1/0)", "note": "Its own record has further notes. HSE06's, DD-r²SCAN's and HISS's rest on an extended curve."}, {"member": "(0/-1)", "note": "Its own record has further notes. HSE06's is 0.4 to 1.0, by where the extension begins. DD-r²SCAN's, HISS's and r²SCAN's rest on an extended curve. In HSE06 the range of the electron's barrier includes an extension from a point at which two orbitals seem to mix, which tends to be too high. In r²SCAN the carrier moves to other atoms on the way to the conduction band, and the curves follow it."}, {"member": "(-1/-2)", "note": "Its own record has further notes.", "r²SCAN": 0.07}]}, {"quantity": "the classical barrier to capturing a hole, in eV, where the level is in the gap and the curves give one under 2.5", "methods_and_checks": ["DFT, in supercells of 120 to 224 sites, with the screened hybrid HSE06, r²SCAN with 1/ε∞ of exact exchange (DD-r²SCAN), the middle-range hybrid HISS and plain r²SCAN. Each has its own band edges and its own curves, along the line between the two charges' minima. A small v is a vacancy. These missed their lab check: half of 16 in HSE06 were 0.12 to 2.3 eV where the measured activation energy is under 0.09, so a high one doesn't show that the real capture is slow."], "members": [{"member": "(+1/0)", "note": "Its own record has further notes. HSE06's, DD-r²SCAN's and HISS's rest on an extended curve.", "HSE06": 0.04, "r²SCAN": 0.0}, {"member": "(0/-1)", "note": "Its own record has further notes. HSE06's, DD-r²SCAN's, HISS's and r²SCAN's rest on an extended curve."}, {"member": "(-1/-2)", "note": "Its own record has further notes. HSE06's is 0.8 to 1.6, by where the extension begins. DD-r²SCAN's, HISS's and r²SCAN's rest on an extended curve. In HSE06 the range of the hole's barrier includes an extension from a point at which two orbitals seem to mix, which tends to be too high."}]}]}